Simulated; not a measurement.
{"formula": "Pd2IrSe2", "space_group": "Ibam", "property": "orbital make-up of the electronic states", "method": {"name": "r²SCAN, with Löwdin's projections of the states", "program": "our DFT code", "known_error": "In our tests on 61 crystals, our DFT code and VASP agreed within 0.05 eV on a centre and 1 point on a share nine times in ten, but another choice of orbitals often changes a share by 10 to 60% of itself, and typically moves a centre by 0.1 eV, or by 0.3 for an early metal's d and 0.7 for a metal's p."}, "notes": ["Our DFT code projects the states on free atoms' orbitals, made orthogonal by Löwdin's method, and our own script averages over energy, so counts and shares are approximate.", "A shell's centre is the mean energy of the middle 80% of its filled states, over all its element's atoms, and its marks are the means around their 10% and 90% points. Its count includes its share of the bonds, so a formally empty shell has one too.", "Energies are from the Fermi level, and states are counted down to −12 eV, or −17 for Se 4p. A shell may have gaps between its marks, so its centre is a mean and needn't be a level. Weight in a distant band can pull a mark far out, and the centre too.", "Densities of states are of both spins, and are converged to about 5%, except beside narrow peaks and in dips. Those at the Fermi level are averaged over about 0.1 eV, so beside a steep edge they take in its tail.", "The rest of the states lies in shells that aren't named, such as most elements' outer s, or in no orbital, as between the atoms. Most metals' empty p shells aren't projected on, so their neighbours' counts and shares take in part of that weight.", "These states are calculated without spin–orbit coupling, which would split Ir 5d and Se 4p."], "structure": {"cell": {"a": 6.094, "b": 10.446, "c": 5.418}, "sites": [["Pd", "8j", 0.1231, 0.3864, 0], ["Ir", "4a", 0, 0, 0.25], ["Se", "8j", 0.2241, 0.1466, 0]], "relaxed_in": "r²SCAN", "starting_structure": "a calculated one from the Alexandria database"}, "values": {"filled_shells": {"Pd 4d": {"electrons_per_atom": 9.2, "centre_eV": -2.89, "lower_mark_eV": -5.3, "upper_mark_eV": -1.4}, "Ir 5d": {"electrons_per_atom": 7.9, "centre_eV": -3.76, "lower_mark_eV": -6.7, "upper_mark_eV": -1.3}, "Se 4p": {"electrons_per_atom": 4.2, "centre_eV": -5.38, "lower_mark_eV": -7.4, "upper_mark_eV": -1.5}}, "states_at_the_fermi_level_per_eV_per_atom": 0.35, "mean_states_per_eV_per_atom_in_ranges_from_the_fermi_level": {"−1.5 to 0 eV": 0.57, "−0.3 to 0 eV": 0.33, "0 to 0.3 eV": 0.49, "0 to 1.5 eV": 0.63}, "shares_at_the_fermi_level_percent": {"Pd 4d": 36, "Se 4p": 30, "Ir 5d": 25, "the rest": 9}, "states_at_the_fermi_level_per_eV_per_atom_of_its_element": {"Pd 4d": 0.32, "Ir 5d": 0.44, "Se 4p": 0.27}}, "ground_state": {"method": "r²SCAN", "program": "our DFT code", "energy_above_hull_meV_per_atom": 126, "magnetic_order": "none"}, "notes_on_the_results": {"notes": ["Within 1.5 eV of the Fermi level the density of states, per eV and atom and averaged over about 0.1 eV, is highest (0.91) at +1.35 eV. Within 1.5 eV of the Fermi level it is lowest (0.32) at −0.10 eV."]}, "run_times": {"this_property": ["Our DFT code, r²SCAN single point with density of states (10 atoms, 8×8×8 k-mesh, 14×14×14 k-mesh for the density of states): 54 s on 16 vCPUs (Intel Xeon)."]}}